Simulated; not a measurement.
{"formula": "TiNiZn3", "space_group": "Pm-3m", "property": "electric field gradients and quadrupole couplings", "method": {"name": "r²SCAN", "program": "our DFT code", "known_error": "In our tests on 74 crystals, 83 quadrupole couplings of various elements lay typically 10% from the measured ones, and within 25% four times in five, though small ones can be far off."}, "notes": ["The gradients are for atoms at rest. Vzz is the tensor's principal value of largest size. A coupling is the size of eQVzz/h, for the isotope's tabulated quadrupole moment Q (Stone, IAEA, INDC(NDS)-0833, 2021). A site's number counts its element's sites in the structure's order.", "The gradient at Ni is less sure than the known error says. In our repeats of gradients over 0.3 × 10²¹ V/m² that passed our other checks, our DFT code's and VASP's sizes differed by over a quarter at 17 of 48 sites of Ni and 12 of 44 of Ir, against 4% of all others."], "caution": "Some of these results are doubtful; see the notes after them.", "structure": {"cell": {"a": 5.895}, "sites": [["Ti", "3c", 0, 0.5, 0.5], ["Ni", "3d", 0.5, 0, 0], ["Zn", "1b", 0.5, 0.5, 0.5], ["Zn", "8g", 0.2245, 0.2245, 0.2245]], "relaxed_in": "r²SCAN", "starting_structure": "a calculated one from the Alexandria database"}, "values": {"sites": {"Ti": {"Vzz_1e21_V_per_m2": 3.15, "asymmetry": 0.0, "isotope": "49Ti", "quadrupole_coupling_size_MHz": 18.8, "highest_NQR_line_MHz": 4.04}, "Ni": {"Vzz_1e21_V_per_m2": 1.36, "asymmetry": 0.0, "isotope": "61Ni", "quadrupole_coupling_size_MHz": 5.34, "highest_NQR_line_MHz": 2.67}, "Zn1": {"Vzz_1e21_V_per_m2": 0.0}, "Zn2": {"Vzz_1e21_V_per_m2": 5.96, "asymmetry": 0.0, "Vzz_axis": "along ⟨111⟩", "isotope": "67Zn", "quadrupole_coupling_size_MHz": 17.6, "highest_NQR_line_MHz": 5.28}}}, "ground_state": {"method": "r²SCAN", "program": "our DFT code", "energy_above_hull_meV_per_atom": 19, "magnetic_order": "none"}, "notes_on_the_results": {"notes": ["At Ti and Ni, a coarser mesh of k-points may change the gradient by up to a quarter, or by 0.04 × 10²¹ V/m² where it is small."]}, "run_times": {"this_property": ["Our DFT code, r²SCAN single point with electric field gradients (15 atoms, 11×11×11 k-mesh): 18 s on 16 vCPUs (Intel Xeon).", "Our DFT code, r²SCAN single point with electric field gradients (15 atoms, 500 k-points): 36 s on 4 vCPUs (Intel Xeon).", "Together these used 7.2 vCPU-minutes."]}}